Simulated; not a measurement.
{"formula": "Na5PaS5", "space_group": "C2/m", "property": "spin–orbit splittings at the band edges", "method": {"name": "r²SCAN with spin–orbit coupling", "program": "dft", "known_error": "In our tests on 11 semiconductors with no atom heavier than tellurium, r²SCAN's split-off energies were typically 5% under the measured ones (in Carrier and Wei, arXiv:cond-mat/0403409), while its gaps are usually too narrow, and its spin splittings have had only one test against measurement (Sakano et al., arXiv:1205.3005)."}, "notes": ["The bands, and so the gap, were made self-consistent with spin–orbit coupling, with no atom moved.", "The crystal has an inversion, which with time reversal keeps every level twofold, so no band's spins are split.", "Coordinates of k are in the reciprocal axes of the conventional cell.", "The remaining notes are on the crystal's structure and ground state.", "Few compounds of Pa have been made, so a missing competing phase is likelier than usual.", "The gap in r²SCAN is typically 20 to 30% too narrow, by our tests.", "With spin–orbit coupling a gap in r²SCAN is usually too narrow, so it needn't be nearer the real one than the gap without."], "structure": {"cell": {"a": 13.175, "b": 5.488, "c": 7.899, "beta": 108.44}, "sites": [["Na", "2a", 0, 0, 0], ["Na", "4i", 0.3051, 0, 0.1728], ["Na", "4i", 0.3171, 0, 0.6406], ["Pa", "2c", 0, 0, 0.5], ["S", "2d", 0, 0.5, 0.5], ["S", "4i", 0.1429, 0, 0.3317], ["S", "4i", 0.1531, 0, 0.812]], "relaxed_in": "r²SCAN", "starting_structure": "a calculated one from the Open Quantum Materials Database"}, "values": {"r²SCAN_gap_without_the_coupling_eV": 2.16, "r²SCAN_gap_with_the_coupling_eV": 1.96, "valence_top_at": "near k = (0.67, 0, 0.04)", "conduction_bottom_at": "zone-boundary point k = (0.5, 0.5, 0)", "valence_spin_splitting_meV": 0, "valence_spin_splitting_coefficient_α_eV_Å": 0, "conduction_spin_splitting_meV": 0, "conduction_spin_splitting_coefficient_α_eV_Å": 0}, "ground_state": {"method": "r²SCAN", "program": "dft", "energy_above_hull_meV_per_atom": 11, "magnetic_order": "none"}, "notes_on_the_results": {"notes": ["Without the coupling, neither edge is a threefold level that lies clear of the other bands, so no split-off energy is given."]}, "run_times": {"this_property": ["r²SCAN+SOC single point with band energies (11 atoms, 36 k-points, with a search for the band edges over many further k-points): 14 s on 16 vCPUs (Intel Xeon)."]}}